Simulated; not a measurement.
{"formula": "As2Se3", "space_group": "P-3m1", "property": "Seebeck coefficient against doping and temperature", "of": {"carriers": "electrons"}, "method": {"name": "Boltzmann equation at a constant relaxation time, on r²SCAN's bands with spin–orbit coupling and without rVV10", "program": "The DFT code and BoltzTraP2 26.3.1", "known_error": "In our tests on 18 doped crystals with gaps under 1 eV in r²SCAN, it missed 76 measured coefficients by 24 μV/K in the median, and nine in ten by under 100. Our checks add no k-points between the lines that a note describes, so a value can occasionally be off by several times what they show, above all where many bands cross near an edge, as in a supercell."}, "notes": ["The undoped values hang on the gap, and the coefficient above all on the assumption that electrons and holes have the same relaxation time. At 300 K they hold only for a perfect crystal, since a real one's defects can outnumber so few carriers.", "Each mass is that of one parabolic band with as many electrons and the same conductivity or Seebeck coefficient. Those are of the electrons alone, and count the undoped crystal's own among them.", "The values without an axis are for grains of all orientations side by side.", "While one sign of carrier conducts, the coefficient depends on how the relaxation time changes with energy, and not on its length. The second set of values has scattering in proportion to the density of states, which in doped crystals missed measurements by more, nearly always falling short, and sometimes had the wrong sign.", "Doping only moves the Fermi level in the static crystal's bands, which is crude at 10²¹ per cm³. Phonon drag and polarons are left out, and whether the crystal can be so doped or so heated isn't calculated."], "caution": "Some of these results are doubtful; see the notes after them.", "structure": {"cell": {"a": 3.764, "c": 9.514}, "sites": [["As", "2d", "1/3", "2/3", 0.1845], ["Se", "1a", 0, 0, 0], ["Se", "2d", "1/3", "2/3", 0.6623]], "relaxed_in": "r²SCAN+rVV10", "starting_structure": "a calculated one from the Alexandria database"}, "values": {"net_doping_per_cm3": [1e+18, 1e+19, 1e+20, 1e+21], "seebeck_coefficient_microvolt_per_K": {"300 K": [-401, -232, -95, -45], "600 K": [-510, -344, -172, -90], "900 K": [-172, -360, -243, -129]}, "seebeck_coefficient_with_scattering_by_density_of_states_microvolt_per_K": {"300 K": [-262, -97, -29, -8], "600 K": [-401, -218, -77, -14], "900 K": [-316, -282, -128, -29]}, "seebeck_coefficient_by_axis_microvolt_per_K": {"a": {"300 K": [-399, -230, -94, -43], "600 K": [-513, -342, -170, -87], "900 K": [-210, -366, -239, -124]}, "c": {"300 K": [-425, -250, -99, -57], "600 K": [-480, -361, -187, -111], "900 K": [35, -317, -269, -155]}}, "conductivity_over_relaxation_time_1e18_per_ohm_m_s": {"300 K": [0.15, 1.4, 11, 61], "600 K": [0.12, 1.1, 9.2, 61], "900 K": [0.48, 1.0, 7.9, 59]}, "conductivity_over_relaxation_time_by_axis_1e18_per_ohm_m_s": {"a": {"300 K": [0.21, 1.9, 15, 80], "600 K": [0.16, 1.5, 12, 79], "900 K": [0.61, 1.3, 11, 76]}, "c": {"300 K": [0.038, 0.39, 3.4, 23], "600 K": [0.036, 0.32, 2.9, 24], "900 K": [0.22, 0.35, 2.7, 25]}}, "undoped_seebeck_coefficient_microvolt_per_K": {"300 K": -470, "600 K": -192, "900 K": -113}, "undoped_seebeck_coefficient_with_scattering_by_density_of_states_microvolt_per_K": {"300 K": -975, "600 K": -474, "900 K": -310}, "undoped_seebeck_coefficient_by_axis_microvolt_per_K": {"a": {"300 K": -622, "600 K": -263, "900 K": -155}, "c": {"300 K": 349, "600 K": 180, "900 K": 106}}, "undoped_conductivity_over_relaxation_time_1e18_per_ohm_m_s": {"300 K": 2.5e-05, "600 K": 0.032, "900 K": 0.46}, "undoped_conductivity_over_relaxation_time_by_axis_1e18_per_ohm_m_s": {"a": {"300 K": 3.1e-05, "600 K": 0.041, "900 K": 0.58}, "c": {"300 K": 1.2e-05, "600 K": 0.016, "900 K": 0.22}}, "undoped_carriers_of_each_sign_per_cm3": {"300 K": 120000000000000.0, "600 K": 2e+17, "900 K": 3.5e+18}, "fermi_level_above_the_conduction_band_bottom_eV": {"300 K": [-0.03, 0.03, 0.13, 0.37], "600 K": [-0.16, -0.04, 0.1, 0.35], "900 K": [-0.22, -0.14, 0.04, 0.32]}, "conductivity_mass_in_electron_masses": {"300 K": [0.19, 0.2, 0.25, 0.46], "600 K": [0.26, 0.26, 0.31, 0.46], "900 K": [0.33, 0.33, 0.36, 0.48]}, "seebeck_mass_in_electron_masses": {"300 K": [0.49, 0.58, 0.73, 1.5], "600 K": [0.71, 0.73, 0.81, 1.6], "900 K": [0.91, 0.92, 1.0, 1.6]}, "highest_power_factor_over_relaxation_time_1e10_W_per_m_K2_s": {"300 K": 12, "600 K": 49, "900 K": 98}, "doping_at_that_power_factor_per_cm3": {"300 K": 1e+21, "600 K": 1e+21, "900 K": 1e+21}, "seebeck_coefficient_at_that_power_factor_microvolt_per_K": {"300 K": -45, "600 K": -90, "900 K": -129}, "with_a_coefficient_of_at_least_100_microvolt_per_K": {"highest_power_factor_over_relaxation_time_1e10_W_per_m_K2_s": {"300 K": 11, "600 K": 34}, "doping_at_that_power_factor_per_cm3": {"300 K": 5e+19, "600 K": 5e+20}, "seebeck_coefficient_at_that_power_factor_microvolt_per_K": {"300 K": -133, "600 K": -100}}, "gap_of_these_bands_eV": 0.61}, "ground_state": {"method": "r²SCAN+rVV10", "program": "dft", "energy_above_hull_meV_per_atom": 39, "magnetic_order": "none"}, "notes_on_the_results": {"notes": ["The undoped crystal's own electrons and holes change the coefficient by 10 μV/K or more up to 10¹⁸ per cm³ at 600 K and up to 10¹⁹ at 900 K, and the second set's often at heavier doping and lower temperature too. Those values hang on the gap, and on giving electrons and holes the same relaxation time. r²SCAN usually makes a gap too narrow. HSE06 gives these bands a gap of 0.83 eV.", "The bands have a gap of 0.61 eV, against a gap of 0.67 eV without spin–orbit coupling.", "Within 0.3 eV of their bottom, the conduction bands have minima at Γ (one valley), at a point near k = (0, 0.08, 0.37) (6 valleys, 0.06 eV higher) and at a point near k = (0.11, 0.11, 0) (6 valleys, 0.23 eV higher). Here k is in the reciprocal axes of the conventional cell. Valleys with a barrier of under 15 meV between them count as one. Where two bands cross, the interpolation can make the crossing look like a valley.", "The sums count the calculated bands' states within 1.2 eV of the band edges, with BoltzTraP2's limit on the Fermi function's argument (fd._FD_XMAX) set to 60. For the second set, our script finds the mean squared velocity at each energy in bins of 0.005 meV, on up to eight randomly shifted k-meshes.", "BoltzTraP2 interpolated the bands from 866 k-points that symmetry leaves distinct, and misses further points near the edges by about 1 meV. The crystal's lattice planes lie up to 9.5 Å apart, so each k-point near a band edge was put on a line of 16 across the zone, at right angles to those planes. As a check, the sums were repeated with lines of half as many, and with a Fourier series that is smoother from one line to the next, each time with other random shifts. That changes the given tables of Seebeck coefficients and conductivities by 2% or less, with a coefficient's size taken as at least 86 μV/K and at most 500.", "The highest power factor is sought among the dopings of 10¹⁷ to 10²¹ per cm³ that give the coefficient the carriers' own sign, and leave the Fermi level within 0.5 eV of the gap. At 300, 600 and 900 K it is still rising at one of those limits. At 300 and 600 K its coefficient is under 100 μV/K in size, so the carriers' own conduction of heat would leave a poor thermoelectric.", "The remaining notes are on the crystal's structure and ground state.", "The crystal lies 39 meV per atom above another structure of this formula, a measured one (COD 9011471) in space group P2_1/c.", "At its size, the gap in r²SCAN+rVV10 is typically 20 to 40% too narrow, by our tests, and can be under half the real one."]}, "run_times": {"this_property": ["r²SCAN single point, 2 runs (5 atoms): 4 s (400 k-points) and 6 s (72 k-points) on 4 vCPUs.", "r²SCAN single point with band energies, 4 runs (5 atoms, 243 k-points): from 4 s (bands at 15 k-points) to 7 s (bands at 139 k-points) on 4 vCPUs (AMD EPYC), summing to 21 s.", "r²SCAN+SOC single point with band energies, 3 runs (5 atoms, 192 k-points): from 8 s (bands at 50 k-points) to 16 s (bands at 206 k-points) on 16 vCPUs (AMD EPYC), summing to 39 s.", "r²SCAN+SOC single point with band energies (5 atoms, 192 k-points, bands at 9 k-points): 11 s on 4 vCPUs (AMD EPYC).", "r²SCAN+SOC single point with band energies, 2 runs (5 atoms, 192 k-points, bands at 236 k-points): 39 to 49 s each on 4 vCPUs (Intel Xeon).", "BoltzTraP2, band interpolation and Boltzmann transport, 3 runs (5 atoms, 6 bands): from 31 s to 56 s (both of those: 866 irreducible k-points) on 4 vCPUs (AMD EPYC), summing to 2.2 min.", "BoltzTraP2, band interpolation and search for valleys (5 atoms, 6 bands, 400 irreducible k-points): 23 s on 4 vCPUs (AMD EPYC).", "Together these used 30 vCPU-minutes."]}}